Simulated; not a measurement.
{"formula": "Cs2Cd2SnTe4", "space_group": "C2/m", "property": "orbital make-up of the electronic states", "method": {"name": "r²SCAN+rVV10, with Löwdin's projections of the states", "program": "our DFT code", "known_error": "In our tests on 61 crystals, our DFT code and VASP agreed within 0.05 eV on a centre and 1 point on a share nine times in ten, but another choice of orbitals often changes a share by 10 to 60% of itself, and typically moves a centre by 0.1 eV, or by 0.3 for an early metal's d and 0.7 for a metal's p."}, "notes": ["Our DFT code projects the states on free atoms' orbitals, made orthogonal by Löwdin's method, and our own script averages over energy, so counts and shares are approximate.", "A shell's centre is the mean energy of the middle 80% of its filled states, over all its element's atoms, and its marks are the means around their 10% and 90% points. Its count includes its share of the bonds, so a formally empty shell has one too.", "In our tests against measurement (in arXiv:1505.05245 and arXiv:2007.11150), r²SCAN put the d states of Zn and Cd 1.6 to 3.2 eV too high.", "Energies are from the valence-band top, and states are counted down to −17 eV. A shell may have gaps between its marks, so its centre is a mean and needn't be a level. Weight in a distant band can pull a mark far out, and the centre too.", "The shares of the highest filled and the lowest empty state are means over any states that are degenerate with them. Those within 0.3 eV can differ, since a flatter band nearby can outweigh that state.", "The empty d shell of Cs isn't projected on, so the other atoms' shares take in part of that weight.", "These states are calculated without spin–orbit coupling, which would split Cs 5p, Sn 5p and Te 5p.", "The remaining notes are on the crystal's structure and ground state.", "Without spin–orbit coupling, a narrow gap in r²SCAN+rVV10 of a compound of Sb, Te, Hg or Tl can be too wide as well as too narrow."], "caution": "Some of these results are doubtful; see the notes after them.", "values": {"filled_shells": {"Cs 5p": {"electrons_per_atom": 6.0, "centre_eV": -9.07, "lower_mark_eV": -9.3, "upper_mark_eV": -8.8}, "Cd 4d": {"electrons_per_atom": 10.0, "centre_eV": -8.91, "lower_mark_eV": -9.3, "upper_mark_eV": -8.6}, "Sn 5s": {"electrons_per_atom": 2.0, "centre_eV": -5.6, "lower_mark_eV": -8.5, "upper_mark_eV": -0.4}, "Sn 5p": {"electrons_per_atom": 1.9, "centre_eV": null, "lower_mark_eV": null, "upper_mark_eV": -1.7}, "Te 5s": {"electrons_per_atom": 1.9, "centre_eV": -10.83, "lower_mark_eV": -11.6, "upper_mark_eV": -7.6}, "Te 5p": {"electrons_per_atom": 4.9, "centre_eV": -2.11, "lower_mark_eV": -4.6, "upper_mark_eV": -0.8}}, "shares_within_0.3_eV_of_the_valence_band_top_percent": {"Te 5p": 75, "Sn 5s": 18, "Sn 5p": 1, "the rest": 6}, "shares_within_0.3_eV_of_the_conduction_band_bottom_percent": {"Sn 5p": 29, "Te 5p": 12, "Te 5s": 3, "the rest": 56}, "shares_of_the_highest_filled_state_percent": {"Te 5p": 76, "Sn 5s": 18, "the rest": 5}, "shares_of_the_lowest_empty_state_percent": {"Sn 5p": 32, "Te 5p": 8, "Te 5s": 1, "the rest": 58}}, "structure": {"cell": {"a": 17.202, "b": 4.672, "c": 8.894, "beta": 108.55}, "sites": [["Cs", "4i", 0.129, 0, 0.5559], ["Cd", "4i", 0.3313, 0, 0.0256], ["Sn", "2a", 0, 0, 0], ["Te", "4i", 0.2001, 0, 0.1752], ["Te", "4i", 0.4877, 0, 0.241]], "relaxed_in": "r²SCAN+rVV10", "starting_structure": "a calculated one from the Alexandria database"}, "ground_state": {"method": "r²SCAN+rVV10", "program": "our DFT code", "energy_above_hull_meV_per_atom": 19, "magnetic_order": "none"}, "notes_on_the_results": {"notes": ["Part of Sn 5p lies far down, among the s bands, which pull its lower mark down to −10.3 eV, and can pull its centre too, which comes out at −3.46 eV, so neither is given as a value.", "The highest energy at which Cs 5p holds most of the states is −9.12 eV, with no empty range between that and the next filled states.", "The rest of the states lies in shells that aren't named, such as most elements' outer s, or in no orbital, as between the atoms. At the conduction-band bottom it is so large that the named shells are a poor description. Most metals' empty p shells aren't projected on, so their neighbours' counts and shares take in part of that weight."]}, "run_times": {"this_property": ["Our DFT code, r²SCAN+rVV10 single point with density of states (9 atoms, 108 k-points, 1,183-point k-mesh for the density of states): 70 s on 16 vCPUs (Intel Xeon)."]}}